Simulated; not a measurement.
{"material": "amorphous Zn₂₉In₂₇Ge₂₃Sn₂₁ oxide", "family": "amorphous oxide semiconductors", "design": {"base": "Sn", "second": "In", "second_percent": 27, "third": "Ge", "third_percent": 23, "fourth": "Zn", "fourth_percent": 29}, "nominal_atomic_percent": {"Ge": 8.93, "In": 10.49, "O": 61.17, "Sn": 8.16, "Zn": 11.26}, "method": "One cell of this glass, which learned potentials quenched from the melt and DFT then relaxed. One cell's values scatter about the glass's. Springs kept the hot anions from pairing. So fast a quench leaves more disorder than a real glass has, and the composition may really crystallise or unmix. VASP then calculated the cells in r²SCAN+rVV10 at one k-point, without spin. A cell counts as relaxed if no force is over 0.15 eV/Å. A learned potential proposes how the ions follow a strain or a field, and directions in which it slides are pinned. That can leave one cell's modulus a fifth too high. The moduli are Voigt's averages, an upper bound. Neighbours are counted within 1.32 times the cation's usual distance to its three nearest anions, and their means are over the cations. The mean bond length averages each kind of bond's median. The formation energy is from the elements' crystals and molecules, whose runs had their own cutoff and k-meshes, with no correction. The electrons' responses are plain r²SCAN's. The spectrum is of independent electrons on a finer mesh, with the empty bands raised by HSE06's shift. Tauc's line is fitted where α is 30,000 to 200,000 per cm, and no gap is given where it ends well below the cells' lowest transitions. The index is at 633 nm, from ε∞ in a finite field, with that spectrum's dispersion.", "check_against_measurements": {"summary": "Against measurements on dense films and bulk glasses of oxides and oxynitrides, this method's mean error, and its root-mean-square error in a change, were: density 1% low and 5% (45 cases); Young's modulus 18% low and 21% (29 cases); index 1% high and 3% (34 cases); dielectric constant κ 3% low and 37% (76 cases); Tauc gap 13% low and 23% (31 cases, and 1 with no value). Over amorphous materials of all sorts, they were 1% high and 2% for 50 bond lengths, and 1% high and 13% for 53 coordination numbers. No formation energy or thermal conductivity was compared.", "properties": {"density": {"bar": "met", "least_change_taken_as_resolved": "12%"}, "Young's modulus": {"bar": "missed, with an error in a change of 21% (23% among films), against a bar of 11% and 64% for predicting no change", "least_change_taken_as_resolved": "26%"}, "refractive index": {"bar": "missed, with an error in a change of 4.1% among films, against a bar of 3.5% and 19% for predicting no change", "least_change_taken_as_resolved": "7%"}, "dielectric constant κ": {"bar": "missed, with an error in a change of 37% (45% among films), against a bar of 15% and 90% for predicting no change", "least_change_taken_as_resolved": "57%"}, "mean bond length": {"bar": "missed, with an error in a change of 2.7% among films, against a bar of 2% and 22% for predicting no change", "least_change_taken_as_resolved": "4%"}, "mean coordination number": {"bar": "missed, with an error in a change of 13% (15% among films), against a bar of 10% and 69% for predicting no change", "least_change_taken_as_resolved": "17%"}}}, "atoms_in_the_cell": {"Ge": 9, "In": 10, "O": 60, "Sn": 8, "Zn": 11}, "density_g_per_cm3": 5.951, "youngs_modulus_gpa": 109.073, "mean_coordination": 4.947, "mean_bond_length_angstrom": 2.016, "formation_energy_ev_per_atom": -1.729, "bulk_modulus_gpa": 96.847, "shear_modulus_gpa": 41.558, "failures": [], "structure_from_the_learned_potential": {"cubic_cell_side_angstrom": 10.767, "positions_angstrom": {"Ge": [[7.664, 6.386, 4.271], [4.105, 2.431, 2.637], [5.712, 3.622, 8.583], [3.834, 6.847, 1.676], [9.716, 2.668, 2.636], [10.354, 8.645, 3.476], [2.259, 9.593, 5.653], [2.616, 8.877, 10.26], [9.299, 0.06, 1.639]], "In": [[8.189, 9.785, 9.474], [3.382, 4.951, 9.762], [5.07, 8.501, 4.53], [4.774, 9.98, 8.099], [5.966, 7.201, 9.59], [0.877, 6.005, 1.544], [2.321, 10.306, 2.65], [6.685, 4.594, 1.213], [1.517, 1.274, 8.12], [5.71, 10.106, 1.572]], "O": [[5.287, 5.435, 8.677], [8.039, 0.004, 6.036], [0.034, 6.364, 8.428], [10.081, 1.65, 1.133], [2.984, 10.145, 0.705], [4.737, 5.826, 0.541], [7.525, 6.111, 10.69], [9.407, 9.008, 7.822], [1.338, 5.124, 5.409], [1.052, 3.345, 8.631], [6.96, 7.668, 5.279], [4.796, 8.114, 2.319], [7.034, 4.93, 5.06], [9.812, 4.248, 6.818], [9.91, 6.683, 0.522], [1.805, 0.229, 4.549], [9.48, 3.856, 9.884], [2.801, 8.73, 4.016], [8.704, 8.573, 2.919], [5.309, 1.137, 7.492], [10.603, 2.887, 4.178], [0.655, 7.259, 3.232], [4.944, 3.794, 6.86], [6.781, 8.633, 0.245], [4.104, 8.342, 9.415], [1.61, 4.899, 10.739], [9.078, 0.901, 3.278], [8.173, 3.538, 2.574], [1.173, 10.197, 6.991], [5.525, 3.437, 2.516], [7.57, 0.457, 1.216], [1.09, 8.902, 9.557], [10.338, 9.109, 5.113], [2.709, 5.637, 7.909], [0.188, 9.932, 2.374], [1.734, 7.91, 6.192], [7.299, 3.268, 7.735], [7.199, 6.336, 2.536], [3.139, 2.686, 1.205], [10.316, 1.427, 7.338], [2.508, 2.125, 6.499], [6.188, 1.843, 4.98], [2.47, 7.481, 0.707], [8.04, 0.989, 8.979], [0.025, 3.964, 1.772], [5.328, 0.5, 10.585], [3.408, 2.781, 4.208], [9.328, 9.449, 0.424], [6.581, 8.861, 8.281], [4.104, 3.005, 9.315], [1.461, 1.502, 10.292], [4.212, 0.663, 2.622], [2.817, 5.874, 2.767], [6.516, 3.424, 10.256], [9.362, 6.295, 4.538], [4.179, 6.66, 5.201], [3.097, 0.092, 8.933], [7.932, 6.365, 8.063], [4.01, 9.712, 6.115], [6.256, 9.848, 3.544]], "Sn": [[3.506, 1.315, 10.502], [0.931, 4.887, 7.403], [2.245, 6.742, 4.593], [8.251, 7.645, 1.232], [9.931, 10.469, 6.481], [4.421, 2.112, 5.944], [0.506, 3.194, 10.698], [9.234, 5.817, 9.526]], "Zn": [[4.285, 5.599, 6.762], [7.408, 0.374, 4.237], [7.009, 1.6, 10.531], [6.826, 3.337, 4.011], [7.88, 8.054, 6.94], [10.211, 4.642, 4.863], [7.924, 4.881, 6.773], [7.182, 1.304, 7.135], [1.516, 2.182, 4.821], [9.235, 2.732, 8.246], [0.645, 8.17, 7.885]]}}, "structure_relaxed_by_dft": {"cubic_cell_side_angstrom": 10.733, "positions_angstrom": {"Ge": [[7.619, 6.381, 4.263], [4.052, 2.492, 2.623], [5.683, 3.582, 8.541], [3.83, 6.819, 1.669], [9.677, 2.658, 2.635], [10.325, 8.598, 3.467], [2.242, 9.561, 5.633], [2.601, 8.85, 10.217], [9.288, 0.047, 1.634]], "In": [[8.159, 9.748, 9.438], [3.367, 4.937, 9.728], [5.044, 8.492, 4.52], [4.766, 9.952, 8.083], [5.943, 7.163, 9.548], [0.883, 5.974, 1.542], [2.315, 10.288, 2.644], [6.662, 4.585, 1.206], [1.5, 1.243, 8.109], [5.675, 10.073, 1.552]], "O": [[5.277, 5.408, 8.624], [8.001, 10.685, 6.011], [0.05, 6.324, 8.399], [10.052, 1.645, 1.125], [3.016, 10.096, 0.715], [4.735, 5.808, 0.52], [7.504, 6.088, 10.649], [9.384, 8.965, 7.806], [1.336, 5.082, 5.377], [1.035, 3.305, 8.615], [6.919, 7.667, 5.265], [4.794, 8.084, 2.318], [6.995, 4.923, 5.054], [9.781, 4.238, 6.79], [9.885, 6.661, 0.534], [1.821, 0.257, 4.539], [9.451, 3.837, 9.87], [2.782, 8.698, 3.994], [8.665, 8.562, 2.92], [5.294, 1.148, 7.49], [10.55, 2.89, 4.185], [0.657, 7.206, 3.235], [4.923, 3.764, 6.824], [6.746, 8.597, 0.245], [4.08, 8.289, 9.363], [1.582, 4.89, 10.679], [9.06, 0.902, 3.277], [8.137, 3.537, 2.572], [1.172, 10.149, 6.987], [5.468, 3.513, 2.537], [7.554, 0.447, 1.212], [1.053, 8.872, 9.545], [10.389, 9.102, 5.092], [2.709, 5.599, 7.865], [0.193, 9.894, 2.36], [1.765, 7.858, 6.186], [7.285, 3.25, 7.705], [7.181, 6.323, 2.526], [3.1, 2.739, 1.173], [10.288, 1.442, 7.255], [2.489, 2.126, 6.51], [6.17, 1.824, 4.973], [2.457, 7.453, 0.711], [8.048, 0.985, 8.937], [0.027, 3.956, 1.785], [5.326, 0.492, 10.52], [3.365, 2.802, 4.209], [9.301, 9.397, 0.414], [6.556, 8.827, 8.251], [4.075, 2.985, 9.288], [1.448, 1.463, 10.284], [4.184, 0.722, 2.561], [2.824, 5.824, 2.757], [6.48, 3.407, 10.222], [9.321, 6.322, 4.552], [4.192, 6.632, 5.167], [3.079, 0.062, 8.919], [7.914, 6.359, 8.048], [4.0, 9.712, 6.092], [6.196, 9.854, 3.529]], "Sn": [[3.5, 1.31, 10.48], [0.938, 4.841, 7.373], [2.256, 6.694, 4.58], [8.224, 7.624, 1.225], [9.897, 10.422, 6.469], [4.389, 2.085, 5.922], [0.509, 3.168, 10.682], [9.22, 5.793, 9.502]], "Zn": [[4.308, 5.587, 6.733], [7.395, 0.372, 4.208], [7.013, 1.6, 10.491], [6.795, 3.324, 4.006], [7.853, 8.038, 6.909], [10.16, 4.658, 4.837], [7.891, 4.875, 6.761], [7.167, 1.305, 7.076], [1.483, 2.206, 4.842], [9.209, 2.716, 8.219], [0.674, 8.12, 7.861]]}}, "run_times": ["melt and quench on the learned potential PET-MAD-S 1.6 (with VASP's single points, to correct its pressure), 6 runs (98 to 100 atoms): 2,947 to 5,592 s each on 16 vCPUs (AMD EPYC, Intel Xeon).", "r²SCAN+rVV10 relaxation in VASP, 6 runs (98 to 100 atoms): 819 to 4,346 s each on 16 vCPUs (AMD EPYC, Intel Xeon).", "r²SCAN response to a field in VASP, 4 runs (98 to 100 atoms): 1,565 to 2,785 s each on 16 vCPUs (AMD EPYC, Intel Xeon).", "r²SCAN+rVV10 force constants in VASP, 4 runs (98 to 100 atoms): 1,558 to 1,836 s each on 16 vCPUs (AMD EPYC, Intel Xeon).", "r²SCAN+rVV10 elastic constants in VASP, 6 runs (98 to 100 atoms): 1,928 to 3,567 s each on 16 vCPUs (AMD EPYC, Intel Xeon).", "HSE06 levels in VASP, 4 runs (98 to 100 atoms): 349 to 485 s each on 16 vCPUs (AMD EPYC).", "r²SCAN optical spectrum in VASP, 4 runs (98 to 100 atoms): 1,545 to 2,353 s each on 16 vCPUs (AMD EPYC, Intel Xeon)."]}